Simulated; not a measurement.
{"formula": "Ba4WN4Cl2", "space_group": "P2_1/m", "property": "band gap", "method": {"name": "HSE06, without phonons or spin–orbit coupling, but for the values that name the coupling", "program": "dft", "known_error": "We have no test on such crystals, and in our tests on other compounds of early transition metals HSE06 was usually wider than the measured gap, mostly an edge of absorption, by 0.4 to 1.0 eV."}, "notes": ["HSE06's band edges were sought on its k-mesh, at points where the ground state's bands lie at or near their edges, and where its own levels pointed to a narrower gap. So a place that symmetry doesn't fix is usually taken from those bands, and is only rough.", "The change that spin–orbit coupling makes to the gap is from HSE06 made self-consistent with it.", "Coordinates of k are in the reciprocal axes of the conventional cell."], "structure": {"cell": {"a": 8.435, "b": 6.151, "c": 10.679, "beta": 100.16}, "sites": [["Ba", "2e", -0.0021, 0.25, 0.3682], ["Ba", "2e", 0.2891, 0.25, 0.7105], ["Ba", "2e", 0.4411, 0.25, 0.3798], ["Ba", "2e", 0.8126, 0.25, 0.913], ["W", "2e", 0.7759, 0.25, 0.6007], ["N", "2e", 0.6109, 0.25, 0.6966], ["N", "2e", 0.9674, 0.25, 0.7171], ["N", "4f", 0.2398, 0.5026, 0.5028], ["Cl", "2e", 0.1614, 0.25, 0.1026], ["Cl", "2e", 0.6584, 0.25, 0.1613]], "relaxed_in": "r²SCAN+rVV10", "starting_structure": "a calculated one from the Materials Project"}, "values": {"band_gap_eV": 3.31, "gap_type": "indirect", "valence_top_at": "near k = (0, 0.25, 0)", "conduction_bottom_at": "Γ", "least_direct_gap_eV": 3.34, "least_direct_gap_at": "Γ", "band_gap_with_spin_orbit_eV": 3.31, "gap_type_with_spin_orbit": "indirect, but nearly direct", "least_direct_gap_with_spin_orbit_eV": 3.33}, "ground_state": {"method": "r²SCAN+rVV10", "program": "dft", "energy_above_hull_meV_per_atom": 0, "band_gap_eV": 2.65, "band_gap_with_spin_orbit_eV": 2.64, "magnetic_order": "none"}, "notes_on_the_results": {"notes": ["At their nearest, the two edges' k-points lie 0.26 Å⁻¹ apart."]}, "run_times": {"this_property": ["HSE06 single point with band energies, 2 runs (22 atoms): 24 s (8 k-points, bands at 1 k-point) and 46 s (18 k-points, bands at 7 k-points) on 16 vCPUs (AMD EPYC).", "HSE06+SOC single point with band energies (22 atoms, 8 k-points, bands at 1 k-point): 1.9 min on 32 vCPUs (AMD EPYC).", "Together these used 80 vCPU-minutes."]}}